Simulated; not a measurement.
{"material": "amorphous SiO₂/largely crystalline HfO₂ with an oxide layer of 50% Ca and 50% Dy", "family": "dipole layers between amorphous silica and largely crystalline hafnia", "design": {"dopant": "Ca", "codopant": "Dy", "share": 50}, "added_cations_1e14_per_cm2": {"Ca": 3.63, "Dy": 3.63}, "method": "Learned potentials made this structure. NEP89 quenched the two films, and PET-MAD relaxed them, and then, with every mass set to 25 u, melted the middle of the stack at 5000 K, held it at 3200 K for 4.5 ps, cooled it to 1400 K in 9 ps and then to 100 K, and relaxed it. r²SCAN in our DFT code at 500 eV (PAW, Γ point, dipole correction) then relaxed it for up to 12 steps, towards 0.12 eV/Å. Atoms tagged 0 stayed where the potentials put them, and those tagged 2 moved as one body. The undoped stacks' and crystalline oxides' values were calculated beforehand in our DFT code, with the same PAW files. A threshold shift is the vacuum step of a blank, which is the same stack with a layer of HfO₂, less this stack's. The learned potential is poor for open 4f shells, so it melted Y in place of Dy, and only the DFT relaxation tells the two apart. There Dy is trivalent, with its 4f electrons held in the core, so their levels are left out of the gap.", "check_against_measurements": "This method missed its check: for six elements, differences between mean shifts were 0.32 V off, where 0.25 was allowed and predicting no change gives 0.44. That supports a large change's direction, and not its size. The other quantities are unchecked. No measured shift was compared for Ca. Measured with Dy alone, in other stacks: about −0.25 V from a 1 nm cap, of which an unknown share reached the interface (Van Elshocht et al., Journal of Vacuum Science and Technology B 27, 209, 2009).", "limits": "There is no silicon channel, gate metal or fixed charge, and the layer was put at the interface by hand. The potentials have no explicit long-range electrostatics. PET-MAD's energies favour large dipoles more than r²SCAN's do, so it probably exaggerates differences between layers. The slab's free faces can set its gap. The melt's height is fixed by an assumed volume for each oxide, which the added thickness mostly repeats.", "note": "This is one small glass. Its step scatters from glass to glass by 0.6 to 1.2 V, depending on the layer, so only the mean of many is a prediction. A state's shares are as our DFT code divides it among the atoms, and another division would give other shares.", "caution": "Some of these results are doubtful; see the notes after them.", "zero_of_the_shifts": "The blank only adds HfO₂ to HfO₂, which should shift nothing, yet its vacuum step lies 0.26 ± 0.05 V from that of the stack with no layer, for an unknown cause. So the zero of these shifts is unsure by about that much, and those from the blank were mostly more negative than the measured ones.", "threshold_shift_of_all_cells_V": {"mean": -0.68, "standard_error": 0.082, "cells": 128, "mean_from_the_stack_with_no_layer": -0.415}, "r2SCAN": {"vacuum_step_hafnia_less_silica_eV": -2.978, "slab_gap_eV": 2.456, "highest_filled_state_shares": {"O": 0.94, "Si": 0.05, "Hf": 0.0, "Dy": 0.0, "Ca": 0.01}, "lowest_empty_state_shares": {"O": 0.4, "Si": 0.0, "Hf": 0.6, "Dy": 0.0, "Ca": 0.0}, "threshold_shift_V": 2.062, "largest_force_left_eV_per_angstrom": 0.076, "dopants": {"Ca": {"effective_coordination_number": 4.43, "oxygen_bond_angstrom": 2.337, "share_of_its_oxygens_on_Si": 0.76, "share_of_its_oxygens_on_Hf": 0.29}, "Dy": {"effective_coordination_number": 4.93, "oxygen_bond_angstrom": 2.241, "share_of_its_oxygens_on_Si": 0.5, "share_of_its_oxygens_on_Hf": 0.5}}, "Si_O_Si_bridges": 41, "oxygens_on_one_Si": 14, "O_O_bonds": 0}, "structure_from_the_learned_potentials": {"cell_angstrom": [10.5, 10.5, 29.0], "elements": "O O O O O O O O O O Si O O Si O Si O Si Si Si O O Si O Si Si O O O O O O O O O Si Si Si Si O O O O Si Si Si Si O O O O O O Si O Si Si Si O Si Si O O O Si O O O O O O O O O Hf O O Hf O O O O Hf Hf O Hf Hf O O O O O O O Hf Hf Hf O O O Hf O O O O Hf O O O O O Hf Hf O O O O Hf O O O Hf Hf O O Hf Hf O O O Hf O Hf O O Hf Hf O Hf O Hf O O O O O O Dy O O O Dy O O Ca Ca Dy Ca O O Ca Dy", "tags": "111111010110011001101100110001111110100000001100101011010100010101000000212212122222111121121111122112211112221212222211212122112222211111212211111111111111111111", "positions_angstrom": [[5.616, 7.468, 10.71], [4.391, 8.815, 14.856], [9.022, 10.477, 10.978], [10.459, 4.576, 10.589], [1.151, 10.288, 10.373], [9.0, 2.963, 14.786], [4.453, 9.65, 6.79], [9.75, 0.628, 13.55], [8.537, 1.467, 6.341], [8.889, 6.612, 11.138], [3.124, 8.462, 13.856], [7.376, 3.233, 5.028], [0.946, 4.693, 7.03], [2.102, 3.01, 15.64], [5.743, 0.086, 10.601], [6.876, 3.673, 8.951], [5.668, 2.308, 6.553], [5.8, 0.035, 12.21], [0.95, 3.267, 10.462], [7.638, 4.477, 6.069], [7.715, 4.551, 10.038], [6.964, 2.113, 9.446], [7.037, 1.801, 5.813], [3.736, 7.984, 8.849], [9.974, 1.716, 14.783], [10.215, 0.606, 10.054], [4.227, 7.091, 6.442], [0.634, 2.072, 6.621], [2.06, 8.692, 6.923], [5.99, 8.971, 12.7], [1.643, 7.262, 10.099], [2.549, 6.925, 14.081], [7.232, 0.601, 12.791], [2.063, 3.354, 11.591], [0.11, 8.485, 11.642], [10.15, 5.696, 7.054], [9.516, 7.548, 12.346], [1.544, 3.213, 7.359], [5.978, 0.838, 9.2], [6.539, 0.26, 5.436], [0.088, 8.867, 8.755], [5.784, 6.479, 8.418], [7.687, 3.846, 7.567], [4.573, 2.698, 7.679], [5.124, 7.659, 12.204], [4.652, 6.799, 9.555], [0.469, 8.68, 7.173], [9.09, 5.178, 5.928], [3.876, 5.64, 10.271], [5.279, 3.87, 8.594], [4.526, 0.727, 12.899], [10.352, 9.984, 6.398], [0.013, 1.988, 10.841], [8.671, 10.368, 12.564], [9.738, 0.863, 8.528], [0.866, 8.598, 10.189], [5.798, 6.813, 6.811], [9.125, 5.394, 10.076], [4.536, 1.378, 8.635], [9.944, 0.983, 6.928], [3.575, 8.362, 7.26], [5.346, 6.534, 13.373], [6.461, 5.6, 5.982], [3.669, 2.868, 15.188], [6.073, 9.755, 6.653], [10.028, 6.684, 13.578], [9.519, 5.755, 8.547], [6.605, 8.215, 6.501], [3.15, 3.108, 7.018], [6.627, 10.364, 8.068], [1.504, 2.949, 8.947], [10.481, 7.232, 6.656], [4.569, 1.325, 22.155], [2.042, 9.647, 13.981], [1.067, 8.046, 23.544], [1.064, 9.3, 21.961], [8.079, 10.454, 18.326], [6.316, 5.462, 22.444], [8.04, 2.539, 17.923], [1.069, 6.575, 22.156], [6.315, 4.087, 23.914], [8.063, 9.302, 21.961], [9.816, 5.463, 22.444], [4.569, 2.795, 23.546], [6.247, 5.864, 16.273], [1.078, 4.054, 19.856], [9.642, 1.197, 18.235], [9.754, 5.189, 20.306], [8.066, 6.578, 22.154], [4.517, 5.018, 18.288], [2.651, 2.753, 19.832], [1.07, 4.049, 21.964], [4.911, 7.529, 18.927], [6.327, 10.058, 20.261], [2.996, 6.41, 18.548], [0.997, 9.345, 19.881], [2.882, 1.278, 18.283], [2.818, 1.647, 23.972], [2.816, 4.088, 23.922], [7.756, 7.607, 18.582], [8.096, 3.752, 19.832], [9.812, 1.648, 23.971], [2.819, 6.898, 23.972], [6.309, 5.175, 20.245], [10.01, 2.734, 19.544], [6.27, 6.179, 18.33], [2.966, 6.652, 16.637], [6.316, 9.338, 23.919], [8.067, 1.33, 22.146], [4.567, 6.577, 22.152], [2.807, 0.033, 20.292], [9.814, 0.212, 22.445], [4.57, 3.695, 19.823], [6.315, 6.896, 23.971], [9.817, 6.898, 23.97], [4.573, 9.301, 21.959], [4.564, 4.05, 21.963], [2.816, 0.212, 22.444], [2.536, 8.124, 19.51], [9.535, 5.516, 16.457], [1.066, 1.325, 22.161], [4.417, 9.221, 19.857], [4.568, 8.046, 23.544], [9.737, 0.045, 20.29], [2.817, 9.339, 23.913], [8.067, 2.796, 23.54], [6.279, 1.184, 18.232], [6.402, 2.584, 19.958], [8.067, 4.054, 21.958], [6.321, 1.645, 23.969], [8.066, 8.047, 23.545], [9.815, 4.09, 23.915], [6.319, 0.21, 22.443], [2.882, 5.228, 20.344], [1.084, 5.552, 18.482], [9.721, 6.528, 18.263], [8.187, 9.146, 19.84], [8.008, 5.056, 18.328], [1.067, 2.798, 23.548], [0.17, 7.84, 17.05], [2.818, 5.46, 22.449], [9.812, 9.34, 23.916], [0.965, 0.17, 18.354], [1.751, 2.755, 17.231], [3.595, 8.248, 12.272], [6.239, 1.077, 16.307], [8.544, 8.763, 13.001], [0.715, 6.39, 15.376], [1.858, 4.561, 15.234], [4.6, 2.405, 18.215], [9.991, 8.019, 19.775], [3.972, 5.504, 15.154], [1.102, 2.074, 14.634], [4.598, 10.415, 18.34], [2.228, 5.833, 11.606], [6.51, 7.901, 14.73], [4.484, 0.693, 15.165], [1.069, 9.791, 16.073], [2.846, 0.478, 16.48], [9.902, 0.913, 16.22], [2.088, 1.078, 12.44], [7.973, 4.129, 16.242]]}, "structure_after_r2SCAN": {"cell_angstrom": [10.5, 10.5, 29.0], "elements": "O O O O O O O O O O Si O O Si O Si O Si Si Si O O Si O Si Si O O O O O O O O O Si Si Si Si O O O O Si Si Si Si O O O O O O Si O Si Si Si O Si Si O O O Si O O O O O O O O O Hf O O Hf O O O O Hf Hf O Hf Hf O O O O O O O Hf Hf Hf O O O Hf O O O O Hf O O O O O Hf Hf O O O O Hf O O O Hf Hf O O Hf Hf O O O Hf O Hf O O Hf Hf O Hf O Hf O O O O O O Dy O O O Dy O O Ca Ca Dy Ca O O Ca Dy", "tags": "111111010110011001101100110001111110100000001100101011010100010101000000212212122222111121121111122112211112221212222211212122112222211111212211111111111111111111", "positions_angstrom": [[5.657, 7.595, 10.677], [4.134, 8.714, 14.781], [8.95, 10.463, 10.871], [10.412, 4.55, 10.59], [1.13, 10.254, 10.391], [8.781, 2.985, 14.524], [4.453, 9.65, 6.79], [9.622, 0.578, 13.417], [8.537, 1.467, 6.341], [8.82, 6.608, 11.076], [2.927, 8.409, 13.695], [7.376, 3.233, 5.028], [0.946, 4.693, 7.03], [1.872, 2.978, 15.478], [5.691, 0.046, 10.567], [6.876, 3.673, 8.951], [5.668, 2.308, 6.553], [5.69, 0.051, 12.168], [0.915, 3.26, 10.442], [7.638, 4.477, 6.069], [7.696, 4.542, 10.045], [6.961, 2.111, 9.457], [7.037, 1.801, 5.813], [3.736, 7.984, 8.849], [9.758, 1.747, 14.561], [10.204, 0.576, 10.033], [4.227, 7.091, 6.442], [0.634, 2.072, 6.621], [2.06, 8.692, 6.923], [5.823, 9.012, 12.747], [1.607, 7.224, 10.039], [2.318, 6.882, 13.859], [7.128, 0.63, 12.696], [2.045, 3.368, 11.551], [0.068, 8.435, 11.619], [10.15, 5.696, 7.054], [9.399, 7.556, 12.272], [1.544, 3.213, 7.359], [5.978, 0.838, 9.2], [6.539, 0.26, 5.436], [0.088, 8.867, 8.755], [5.784, 6.479, 8.418], [7.687, 3.846, 7.567], [4.573, 2.698, 7.679], [5.025, 7.688, 12.129], [4.694, 6.85, 9.562], [0.469, 8.68, 7.173], [9.09, 5.178, 5.928], [3.975, 5.718, 10.382], [5.279, 3.87, 8.594], [4.395, 0.756, 12.801], [10.352, 9.984, 6.398], [0.028, 1.949, 10.841], [8.534, 10.359, 12.428], [9.738, 0.863, 8.528], [0.846, 8.565, 10.179], [5.798, 6.813, 6.811], [9.097, 5.38, 10.053], [4.536, 1.378, 8.635], [9.944, 0.983, 6.928], [3.575, 8.362, 7.26], [5.18, 6.548, 13.293], [6.461, 5.6, 5.982], [3.43, 2.777, 15.062], [6.073, 9.755, 6.653], [9.806, 6.727, 13.561], [9.519, 5.755, 8.547], [6.605, 8.215, 6.501], [3.15, 3.108, 7.018], [6.627, 10.364, 8.068], [1.504, 2.949, 8.947], [10.481, 7.232, 6.656], [4.18, 1.227, 21.835], [1.908, 9.649, 13.801], [0.678, 7.948, 23.224], [0.676, 9.202, 21.641], [7.724, 10.343, 18.009], [5.927, 5.363, 22.124], [7.668, 2.464, 17.657], [0.68, 6.476, 21.837], [5.926, 3.988, 23.594], [7.674, 9.204, 21.642], [9.428, 5.365, 22.124], [4.18, 2.696, 23.226], [5.924, 5.796, 16.026], [0.734, 3.952, 19.512], [9.264, 1.12, 17.963], [9.393, 5.111, 19.984], [7.678, 6.479, 21.834], [4.157, 4.919, 17.976], [2.298, 2.662, 19.606], [0.681, 3.95, 21.644], [4.552, 7.423, 18.694], [5.939, 10.015, 19.936], [2.656, 6.338, 18.276], [0.596, 9.22, 19.542], [2.493, 1.183, 18.048], [2.43, 1.549, 23.652], [2.428, 3.99, 23.603], [7.376, 7.533, 18.269], [7.737, 3.654, 19.521], [9.423, 1.55, 23.652], [2.43, 6.8, 23.652], [5.931, 5.09, 19.952], [9.649, 2.655, 19.264], [5.91, 6.084, 18.066], [2.67, 6.652, 16.392], [5.927, 9.24, 23.6], [7.678, 1.232, 21.826], [4.178, 6.478, 21.833], [2.415, -0.06, 19.981], [9.426, 0.114, 22.125], [4.204, 3.601, 19.522], [5.927, 6.797, 23.651], [9.428, 6.8, 23.65], [4.184, 9.203, 21.639], [4.175, 3.951, 21.643], [2.428, 0.114, 22.124], [2.172, 8.04, 19.237], [9.196, 5.51, 16.216], [0.677, 1.226, 21.841], [4.025, 9.135, 19.54], [4.18, 7.948, 23.224], [9.347, -0.044, 19.986], [2.428, 9.241, 23.593], [7.678, 2.698, 23.22], [5.913, 1.067, 17.988], [6.043, 2.507, 19.685], [7.678, 3.956, 21.638], [5.932, 1.547, 23.649], [7.677, 7.948, 23.225], [9.426, 3.991, 23.596], [5.93, 0.111, 22.124], [2.508, 5.138, 20.038], [0.742, 5.479, 18.168], [9.358, 6.446, 18.031], [7.8, 9.062, 19.531], [7.641, 4.973, 18.044], [0.678, 2.7, 23.229], [-0.126, 7.818, 16.927], [2.429, 5.362, 22.129], [9.423, 9.241, 23.597], [0.577, 0.089, 18.076], [1.437, 2.76, 17.068], [3.489, 8.259, 12.143], [5.939, 0.924, 16.083], [8.393, 8.767, 12.841], [0.519, 6.328, 15.269], [1.666, 4.528, 15.06], [4.234, 2.279, 17.976], [9.567, 7.924, 19.567], [3.763, 5.484, 14.936], [0.875, 2.087, 14.461], [4.212, 10.287, 18.0], [2.186, 5.798, 11.52], [6.286, 7.897, 14.713], [4.147, 0.57, 15.012], [0.691, 9.758, 15.735], [2.412, 0.47, 16.238], [9.598, 0.946, 15.992], [2.044, 1.097, 12.269], [7.661, 4.1, 15.939]]}, "notes_on_the_results": {"known_limit": "Where our DFT code holds a lanthanide's 4f shell in the core, it uses pslibrary's PAW files with an added f projector. That projector was set by agreement with VASP, so a repeat in VASP isn't wholly independent. "}, "run_times": ["melt and quench of 2 cells with the learned potential PET-MAD, 64 runs (162 atoms): 2,986 to 5,353 s each on 4 vCPUs (AMD EPYC, Intel Xeon).", "r²SCAN relaxation in our DFT code, 128 runs (162 atoms): 137 to 1,012 s each on 16 vCPUs (AMD EPYC, Intel Xeon).", "HSE06 single point in our DFT code, 4 runs (162 atoms): 480 to 729 s each on 16 vCPUs (AMD EPYC)."]}